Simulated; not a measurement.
{"fragment": "Ni(CH2CHCH2)2", "formula": "NiC6H10", "covered_by": "C2H5*, 5 in the cell, or 5.3 a nm²", "face": "NiAl(110)", "about": "Part of a network of reactions for the thermal atomic layer deposition of NiAl on itself. The slab was cut from the crystal at rev-vdW-DF2's lattice (a = 2.881 Å), and is 6.2 Å thick, with its lowest 50% of atoms held and Al and Ni outermost. In rev-vdW-DF2 it had the lowest surface energy of 8 endings of 5 low-index faces that aren't polar, each in its smallest cell, at chemical potentials midway between those of the film's equilibria with its two neighbouring solids. In rev-vdW-DF2's tests of this slab with Cl, CO and an adatom, a finer k-mesh than the energies' moved an energy of adsorption by up to 0.02 eV (1.2%), a wider cell (where the site was the same) by 0.01 eV (1.1%), and more held layers by 0.04 eV (2.9%), where the percentages are of those energies' mean size.", "method": "Plane-wave PAW DFT in our DFT code. rev-vdW-DF2 made the structures and vibrations, from starts that learned potentials proposed, and r²SCAN+rVV10, optB88-vdW and RPBE are single points on those structures. optB88-vdW is close kin to rev-vdW-DF2, so their agreement shows little. RPBE has no dispersion, so it binds large fragments too weakly, to the slab and to each other. A star marks what is adsorbed. Energies are electronic, with no zero-point energy unless they say so. PET-MAD ran with D3 dispersion. The slab is Al32Ni32, with its lowest 32 atoms held, in a cell of 0.94 nm² by 27.5 Å, with a dipole correction. Its k-mesh is 2×2 shifted for structures and 3×3 for energies, which are extrapolated from a Gaussian smearing of 0.2 eV. Each energy had a search for lower electronic states. rev-vdW-DF2's also tested for a magnet, and the other methods have spin only where it found one. In a bond or a structure the slab's atoms are marked (s) and the layer's (l), and z is from the slab's highest atom under the layer alone. Atoms count as bonded within 1.22 times the sum of their covalent radii plus 0.1 Å, and hollows of different stacking aren't told apart. Wavenumbers are with the slab held still, so by the reduced mass the stretch of a bond to one of its atoms is too low, by up to about half where that atom is much the lighter. The layer is held still too, so the stretch of a heavy atom's bond to one of its light atoms can be several times too low. The layer's copies are spectators, and whatever the equation names is added to them. Every structure has that same count, which stay whole on the slab but are arranged anew, and its energy is taken against the layer alone, as its own search arranged it, which needn't be the lowest way. What is added can squeeze the spectators into the rest of a small cell, which can cost more than on a wide face at this coverage. Only a metal atom that is added, bare or in a complex, may bond to spectators, and not if one of its ligands is their like. Any other bond to one counts as another species, and so as another step. Whether such a layer would form, or last at a process's temperature, isn't tested here.", "the_layer_alone_in_rev-vdW-DF2": {"copies_by_their_bonds": {"C to 1 Al": 4, "C to 1 Al and 1 Ni": 1}}, "known_errors": ["Against 9 binding energies of H, O and small molecules on Ru, Rh and Ir, derived from measurements, the mean absolute error was 0.33 eV (29% of the mean size) in rev-vdW-DF2, 0.49 (43%) in r²SCAN+rVV10, 0.33 (29%) in optB88-vdW and 0.29 (25%) in RPBE. In rev-vdW-DF2, all of them were too strong. RPBE's error is mostly that of NH₃ and two alkanes, which it binds too weakly or not at all. In rev-vdW-DF2, 7 differences between them of over 0.2 eV (0.61 on average) were 25% off, and 100% had the right sign. So rev-vdW-DF2 missed our pass mark (0.2 eV and 25%, with differences under 50% off and 85% right in sign). Trends between faces are barely tested. No measured case had a halogen, a precursor or a large ligand, or was on Mo or a compound.", "In all 26 whole reactions that were checked against tabulated enthalpies (of metal halides, carbonyls and RuO₄), all four methods put the way from the gaseous precursor to the film too far uphill, by a mean 1.6 to 1.9 eV a molecule (47% to 57% of the mean size). Their spread doesn't show this error, and how it's shared among the steps is unknown.", "That check is of clean faces. Among spectators only two values were checked, water's binding among O on Ru and CO's barrier to burning among O on Rh (with 0.44 of a layer, against the measured 0.5), and the mean absolute error was 0.18 eV (20% of the mean size) in rev-vdW-DF2, 0.33 (37%) in r²SCAN+rVV10, 0.18 (21%) in optB88-vdW and 0.27 (30%) in RPBE. These are too few for a pass.", "A lower arrangement may exist. A fragment that is no step's reactant has seldom had such a start.", "Of 161 random states and tops on covered faces, a search twice as long from another seed found one lower by over 0.1 eV for 29 (18%), by 1.12 eV at most, and only a higher one for 25. It found one for 1 of the 2 that had none.", "In 14 random cases with no spin in the narrower cells, VASP's r²SCAN+rVV10 gave the saddles' heights over their two ends within 0.008 eV of this program's on average (1.0% of their mean size), and 0.04 eV at worst."], "search": "The learned potential PET-MAD relaxed 56 starts, and then 96 changes to the lowest. The starts brought the free molecule down onto the layer or into a hole in it, or took its poses from the clean face, so a lower form may lie behind a barrier. Another learned potential relaxed the lowest again. DFT relaxed 5 of the proposed structures.", "reaction": "Ni(CH2CHCH2)2(g) → Ni(CH2CHCH2)2*", "its_energy_eV": {"covered": {"rev-vdW-DF2": -0.47, "r²SCAN+rVV10": -0.61, "optB88-vdW": -0.56, "RPBE": 0.34, "range": "0.95 eV, 192% of their mean size (0.14 eV without RPBE)", "signs": "differ, but only by RPBE's"}, "clean": {"rev-vdW-DF2": -0.97, "r²SCAN+rVV10": -1.1, "optB88-vdW": -0.99, "RPBE": 0.56}}, "rise_from_the_clean_face_eV": {"rev-vdW-DF2": 0.5, "r²SCAN+rVV10": 0.48, "optB88-vdW": 0.43, "RPBE": -0.22, "range": "0.72 eV, 177% of their mean size (0.07 eV without RPBE)", "signs": "differ, but only by RPBE's"}, "in_rev-vdW-DF2": {"bonded": "it lies clear of the slab", "bonded_on_the_clean_face": "Ni to 2 Al and 2 Ni; C to 1 Al (×2)", "bonds_to_the_slab_Å": "none, and the nearest contact is 4.33 Å", "own_bonds_Å": {"Ni1–C2": 2.0, "Ni1–C5": 1.96, "C2–C5": 1.42, "Ni1–C7": 2.02, "C5–C7": 1.42, "Ni1–C10": 2.01, "Ni1–C13": 1.96, "C10–C13": 1.42, "Ni1–C15": 2.01, "C13–C15": 1.42}, "bader_charge_e": 0.01, "bader_charges_e": {"Ni1": 0.52, "C2": -0.14, "C5": -0.08, "C7": -0.14, "C10": -0.15, "C13": -0.08, "C15": -0.15}, "work_function_eV": {"the_layer_alone": 4.17, "with_it": 4.0}, "wavenumbers_cm-1": "30 37 43 53 54 70 118 128 148 323 373 383 398 408 453 479 504 667 702 746 758 831 864 874 888 894 895 958 982 1004 1007 1202 1203 1207 1209 1377 1379 1446 1449 1480 1487 3006 3011 3018 3021 3022 3024 3103 3106 3109 3111", "to_the_nearest_spectators_Å": ["H16–H(l) 2.37", "H3–H(l) 2.38", "H3–H(l) 2.45"], "structure_Å": "Ni1 0.00 0.00 5.80; C2 -1.63 -0.07 4.64; H3 -1.20 0.26 3.69; H4 -2.27 -0.95 4.57; C5 -1.78 0.82 5.72; H6 -2.47 0.55 6.53; C7 -0.82 1.83 5.96; H8 -0.86 2.39 6.90; H9 -0.34 2.36 5.13; C10 1.66 0.05 6.94; H11 1.25 -0.29 7.90; H12 2.32 0.91 6.99; C13 1.77 -0.85 5.86; H14 2.44 -0.59 5.03; C15 0.78 -1.84 5.63; H16 0.78 -2.40 4.69; H17 0.30 -2.35 6.48; H(l) 2.87 -2.53 3.58; H(l) -1.56 -1.29 1.92; H(l) -1.29 2.50 2.68"}, "notes": ["Ni(CH2CHCH2)2* is bound differently on the clean face (Ni to 2 Al and 2 Ni; C to 1 Al (×2)), so the two faces' values are of unlike states."], "run_times": ["a search for a fragment's layers with the learned potential PET-MAD (148 atoms): 3,799 s on 16 vCPUs (AMD EPYC).", "anneals by molecular dynamics, and relaxations with a learned potential, and not DFT (99 atoms): 113 s on one shared H100.", "relaxations with a learned potential, and not DFT, 2 runs (99 to 116 atoms): 2 s each on one shared H100.", "rev-vdW-DF2 relaxation of a slab in our DFT code, 10 runs (99 to 116 atoms): 65 to 686 s each on 16 vCPUs (AMD EPYC, Intel Xeon).", "rev-vdW-DF2 single point on a slab in our DFT code, with a search for lower electronic states, 5 runs (99 to 116 atoms): 28 to 479 s each on 16 vCPUs (AMD EPYC, Intel Xeon).", "a search for a fragment's poses with the learned potential PET-MAD (81 atoms): 449 s on 16 vCPUs (AMD EPYC).", "a search for a fragment's poses among spectators with the learned potential PET-MAD (116 atoms): 1,798 s on 16 vCPUs (AMD EPYC).", "r²SCAN+rVV10 single point on a slab in our DFT code, with a search for lower electronic states, 3 runs (99 to 116 atoms): 119 to 126 s each on 16 vCPUs (AMD EPYC).", "optB88-vdW single point on a slab in our DFT code, with a search for lower electronic states, 3 runs (99 to 116 atoms): 41 to 83 s each on 16 vCPUs (AMD EPYC, Intel Xeon).", "RPBE single point on a slab in our DFT code, with a search for lower electronic states, 3 runs (99 to 116 atoms): 27 to 119 s each on 16 vCPUs (AMD EPYC, Intel Xeon).", "rev-vdW-DF2 force constants of an adsorbate by finite differences in our DFT code, 3 runs (116 atoms): 503 to 679 s each on 16 vCPUs (AMD EPYC, Intel Xeon).", "rev-vdW-DF2 relaxation with a molecule's height held in our DFT code, with the learned potential PET-MAD choosing the steps, 2 runs (116 atoms): 292 to 722 s each on 16 vCPUs (AMD EPYC, Intel Xeon)."]}